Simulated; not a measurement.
{"formula": "ZnTe", "space_group": "F-43m", "property": "Seebeck coefficient against doping and temperature", "of": {"carriers": "electrons"}, "method": {"name": "Boltzmann equation at a constant relaxation time, on r²SCAN's bands with spin–orbit coupling and without rVV10", "program": "The DFT code and BoltzTraP2 26.3.1"}, "notes": ["BoltzTraP2 interpolated the bands from 106 k-points that symmetry leaves distinct, and misses further points near the edges by about 1 meV.", "Each mass is that of one parabolic band with as many electrons and the same conductivity or Seebeck coefficient.", "While one sign of carrier conducts, the coefficient depends on how the relaxation time changes with energy, and not on its length. The second set of values has scattering in proportion to the density of states, which in doped crystals missed measurements by more, nearly always falling short, and sometimes had the wrong sign.", "Doping only moves the Fermi level in the static crystal's bands, which is crude at 10²¹ per cm³. Phonon drag and polarons are left out, and whether the crystal can be so doped or so heated isn't calculated.", "The remaining notes are on the crystal's structure and ground state.", "The gap in r²SCAN+rVV10 is typically 20 to 30% too narrow, by our tests.", "With spin–orbit coupling a gap in r²SCAN+rVV10 is usually too narrow, so it needn't be nearer the real one than the gap without."], "caution": "Some of these results are doubtful; see the notes after them.", "structure": {"cell": {"a": 6.082}, "sites": [["Zn", "4a", 0, 0, 0], ["Te", "4c", 0.25, 0.25, 0.25]], "relaxed_in": "r²SCAN+rVV10", "starting_structure": "a calculated one from the Materials Project"}, "values": {"net_doping_per_cm3": [1e+18, 1e+19, 1e+20, 1e+21], "seebeck_coefficient_microvolt_per_K": {"300 K": [-220, -75, -78, null], "600 K": [-320, -156, -133, null], "900 K": [-430, -261, -187, null]}, "seebeck_coefficient_with_scattering_by_density_of_states_microvolt_per_K": {"300 K": [-170, -40, 52, null], "600 K": [-252, -83, 33, null], "900 K": [-314, -130, 2, null]}, "conductivity_over_relaxation_time_1e18_per_ohm_m_s": {"300 K": [0.23, 2.0, 14, null], "600 K": [0.21, 1.9, 13, null], "900 K": [0.17, 1.6, 13, null]}, "undoped_seebeck_coefficient_microvolt_per_K": {"900 K": -516}, "undoped_seebeck_coefficient_with_scattering_by_density_of_states_microvolt_per_K": {"900 K": -874}, "undoped_conductivity_over_relaxation_time_1e18_per_ohm_m_s": {"900 K": 0.0002}, "undoped_carriers_of_each_sign_per_cm3": {"900 K": 860000000000000.0}, "fermi_level_above_the_conduction_band_bottom_eV": {"300 K": [0.01, 0.13, 0.38, null], "600 K": [-0.05, 0.11, 0.35, null], "900 K": [-0.15, 0.05, 0.3, null]}, "conductivity_mass_in_electron_masses": {"300 K": [0.12, 0.14, 0.21, null], "600 K": [0.14, 0.15, 0.21, null], "900 K": [0.16, 0.17, 0.23, null]}, "seebeck_mass_in_electron_masses": {"300 K": [0.11, 0.12, 0.58, null], "600 K": [0.13, 0.15, 0.56, null], "900 K": [0.2, 0.25, 0.62, null]}, "highest_power_factor_over_relaxation_time_1e10_W_per_m_K2_s": {"300 K": 11, "600 K": 41, "900 K": 88}, "doping_at_that_power_factor_per_cm3": {"300 K": 2e+20, "600 K": 4e+20, "900 K": 5e+20}, "seebeck_coefficient_at_that_power_factor_microvolt_per_K": {"300 K": -62, "600 K": -98, "900 K": -132}, "with_a_coefficient_of_at_least_100_microvolt_per_K": {"highest_power_factor_over_relaxation_time_1e10_W_per_m_K2_s": {"300 K": 1.3, "600 K": 41}, "doping_at_that_power_factor_per_cm3": {"300 K": 3e+18, "600 K": 4e+20}, "seebeck_coefficient_at_that_power_factor_microvolt_per_K": {"300 K": -137, "600 K": -101}}, "gap_of_these_bands_eV": 1.6}, "ground_state": {"method": "r²SCAN+rVV10", "program": "dft", "energy_above_hull_meV_per_atom": 0, "magnetic_order": "none"}, "notes_on_the_results": {"notes": ["The bands have a gap of 1.60 eV, against a gap of 1.87 eV without spin–orbit coupling.", "Within 0.3 eV of their bottom, the conduction bands have minima at Γ (one valley).", "The undoped values hang on the gap, and the coefficient above all on the assumption that electrons and holes have the same relaxation time. At 900 K they hold only for a perfect crystal, since a real one's defects can outnumber so few carriers. At 900 K the coefficient can be tens of μV/K off, since the sums count no state over 18 kT from the Fermi level. At 300 and 600 K the gap is too wide for the sums to give them.", "A null Seebeck coefficient at one doping is where the Fermi level would lie over 0.5 eV beyond the gap, which wasn't calculated.", "The highest power factor is sought among the dopings of 10¹⁷ to 10²¹ per cm³ that give the coefficient the carriers' own sign, and leave the Fermi level within 0.5 eV of the gap. At 600 and 900 K it is still rising at one of those limits. At 300 and 600 K its coefficient is under 100 μV/K in size, so the carriers' own conduction of heat would leave a poor thermoelectric.", "The remaining notes are on the crystal's structure and ground state.", "The crystal's relaxation began in space group P3_1 with 6 atoms in the primitive cell, and ended within 0.03 Å of the higher symmetry of space group F-43m."], "on_the_method": {"known_error": "In our only tests with gaps over 1 eV in r²SCAN, on three oxides and TiCoSb, whose gaps reach 2.2 eV, it fell short of all 14 measured coefficients, typically by a third."}}, "run_times": {"this_property": ["r²SCAN single point, 2 runs (2 atoms): 4 s (6×6×6 k-mesh) and 6 s (9×9×9 k-mesh) on 4 vCPUs.", "r²SCAN single point with band energies, 2 runs (2 atoms, 6×6×6 k-mesh): 6 s (bands at 9 k-points) and 7 s (bands at 45 k-points) on 4 vCPUs (AMD EPYC).", "r²SCAN+SOC single point with band energies, 4 runs (2 atoms, 6×6×6 k-mesh): from 7 s (bands at 10 k-points) to 11 s (bands at 35 k-points) on 4 vCPUs, summing to 36 s.", "BoltzTraP2, band interpolation and Boltzmann transport (2 atoms, 10 bands, 106 irreducible k-points): 16 s on 4 vCPUs (AMD EPYC).", "BoltzTraP2, band interpolation and search for valleys (2 atoms, 10 bands, 106 irreducible k-points): 14 s on 4 vCPUs (AMD EPYC).", "Together these used 5.9 vCPU-minutes."]}}